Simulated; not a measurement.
{"formula": "C22H24Eu2O16", "space_group": "P-1", "property": "magnetic ground state among collinear orders", "method": {"name": "r²SCAN+rVV10", "program": "dft", "known_error": "On compounds whose moments are Eu's in our tests, it told rightly whether a magnet has a net moment or is an antiferromagnet in 40 of 65, gave a net moment to 25 of the 51 antiferromagnets, and gave moments to all 6 that have no magnetic order. Its competing phases and elements may have used one too. Put on one zero, their energies agreed within 0.13 meV per atom in nine of ten, but about one magnetic run in fifty ended in another state."}, "notes": ["The formula unit of a net moment is EuH₁₂C₁₁O₈.", "The moments are spins alone, and a site's is that within a sphere whose radius is about 0.4 of its atom's shortest bond.", "r²SCAN puts Eu's filled 4f levels too high, which narrows the gap of a compound of divalent Eu or closes it, and its volume can be 5% too small. It also binds trivalent Eu too weakly, by about 0.6 eV for each Eu atom beyond its usual error, in our test against measurement.", "Beside the open 4f shell of trivalent Ce, Eu or Yb, the gap in r²SCAN+rVV10 usually opens at the 4f levels, and was 4 to 8 times too narrow in our tests on five oxides."], "caution": "Some of these results are doubtful; see the notes after them.", "structure": {"cell": {"a": 6.777, "b": 9.858, "c": 10.57, "alpha": 90.91, "beta": 110.65, "gamma": 108.13}, "sites": [["Eu", "2i", 0.246, 0.4091, 0.0802], ["H", "2i", -0.0061, 0.6499, 0.6756], ["H", "2i", 0.1204, 0.8825, 1.0114], ["H", "2i", 0.1175, 0.8672, 0.3467], ["H", "2i", 0.1411, 0.4143, 0.5838], ["H", "2i", 0.1346, 0.6041, 0.4301], ["H", "2i", 0.2373, 0.7662, 0.0447], ["H", "2i", 0.187, 0.8421, 0.5895], ["H", "2i", 0.2721, 0.6726, 0.6849], ["H", "2i", 0.0915, 0.1436, 0.87], ["H", "2i", 0.3306, 0.252, 0.8752], ["H", "2i", 0.4272, 0.3257, 0.4531], ["H", "2i", 0.3847, 0.0576, 0.7655], ["C", "2i", 0.0219, 0.472, 0.569], ["C", "2i", 0.1172, 0.5964, 0.6869], ["C", "2i", 0.2333, 0.1134, 0.2385], ["C", "2i", 0.1748, 0.5451, 0.8238], ["C", "2i", 0.2, 0.9618, 0.4236], ["C", "2i", 0.2679, 0.0979, 0.3846], ["C", "2i", 0.2406, 0.9477, 0.56], ["C", "2i", 0.3747, 0.2197, 0.4829], ["C", "2i", 0.3501, 0.0687, 0.6586], ["C", "2i", 0.4169, 0.2053, 0.6201], ["C", "2i", 0.4658, 0.6643, 0.2762], ["O", "2i", 0.1206, 0.0053, 0.1489], ["O", "2i", 0.0295, 0.5046, 0.8782], ["O", "2i", 0.116, 0.7892, -0.0245], ["O", "2i", 0.1956, 0.2442, 0.8928], ["O", "2i", 0.3257, 0.2378, 0.214], ["O", "2i", 0.3667, 0.5376, 0.8859], ["O", "2i", 0.4171, 0.6784, 0.1492], ["O", "2i", 0.4175, 0.541, 0.3116]], "relaxed_in": "r²SCAN+rVV10", "starting_structure": "a measured one from the Crystallography Open Database"}, "values": {"magnetic_order": "ferromagnetic", "kind_of_order_is_decided_in_this_method": false, "net_moment_μB_per_formula_unit": 6.0, "magnetisation_T": 0.22, "site_moments_μB": {"Eu": 5.95}, "list_of_orders": [{"order": "parallel spins", "energy_meV_per_magnetic_atom": 0}, {"order": "spins opposed in none of the Eu–Eu pairs at 4.13 Å, none at 4.28 Å, none at 7.61 Å and all at 8.24 Å", "energy_meV_per_magnetic_atom": 0.0}, {"order": "spins opposed in none of the Eu–Eu pairs at 4.13 Å, none at 4.28 Å, all at 7.61 Å and none at 8.24 Å", "energy_meV_per_magnetic_atom": 0.0}, {"order": "spins opposed in none of the Eu–Eu pairs at 4.13 Å, none at 4.28 Å, all at 7.61 Å and all at 8.24 Å", "energy_meV_per_magnetic_atom": 0.0}, {"order": "spins opposed in all of the Eu–Eu pairs at 4.13 Å, none at 4.28 Å, none at 7.61 Å and none at 8.24 Å", "energy_meV_per_magnetic_atom": 0.4}]}, "ground_state": {"method": "r²SCAN+rVV10", "program": "dft", "energy_above_hull_meV_per_atom": 112}, "notes_on_the_results": {"notes": ["By their coarse meshes of k-points, the list's energies can be several meV off.", "The lowest orders that were compared lie within 1 meV per magnetic atom of each other, so in this method the crystal would order only below about 10 K, if at all, unless other pairs of spins couple more strongly.", "The crystal's relaxation moved far from the starting structure.", "Its Eu has a moment of about 6 μB, which marks it as trivalent, or nearly so. The real trivalent ion has no moment in its ground state, since its orbital moment, which is left out here, cancels its spin. r²SCAN+rVV10 also puts its one empty majority-spin 4f level at or just above the Fermi level, which closes any real gap or makes it far too narrow.", "The magnetic order is undecided, since the lowest states are too close to rank with confidence. One of them has opposed spins and no net moment, and the values are for another.", "This is the lowest state found from 16 collinear starts. The list's distances and energies, per Eu, are from rougher runs with fewer k-points, on the structure relaxed from parallel spins. With the full k-points, and relaxed only where that promised a gain, the best other state lies within 0.1 meV per Eu of it. In the rougher runs, an opposed order at +0.4 meV per Eu has a gap in r²SCAN+rVV10 that is 0.05 eV wider than parallel spins'. The list leaves out further states, from +0.4 up."]}}